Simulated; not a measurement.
{"formula": "Ho2Zn17", "space_group": "P6_3/mmc", "property": "relaxed structure and formation energy", "method": {"name": "r²SCAN", "program": "our DFT code", "known_error": "On compounds of trivalent lanthanides with 4f in the core in our tests, it missed measured volumes by 1.5% and five formation enthalpies by 0.1 eV per atom on average. Its competing phases and elements may have used any of our builds. Put on one zero, their energies agreed within 0.13 meV per atom in nine of ten, but about one magnetic run in fifty ended in another state."}, "notes": ["A learned potential took the relaxation's first steps, and DFT finished it. No distortion of lower symmetry was looked for, except any that an order of spins or orbitals brings, so the crystal may be unstable against one.", "The hull is built from a list of measured and predicted phases of these elements, in the same method. Most of those were relaxed by a learned potential and then loosely by DFT, which in a few left the potential's cell as it was.", "The states at the Fermi level are averaged over about 0.1 eV.", "A label such as Ho1 counts that element's sites, in the structure's order.", "The formation energy is relative to hcp Ho (taken without spin, though weak 5d moments would lower that metal by about 20 meV per atom in r²SCAN with 4f frozen) and hcp Zn.", "Ho is calculated as trivalent, with its 4f electrons held in the core, so their moment and levels are left out. Its PAW file is pslibrary's, regenerated with an added f projector that was set by agreement with VASP.", "Holding 4f in the core leaves false steps in formation energy from one lanthanide to the next. The energy above the hull mostly cancels these steps. A frozen 4f shell overstates the lanthanides' contraction."], "structure": {"cell": {"a": 8.833, "c": 8.618}, "sites": [["Ho", "2b", 0, 0, 0.25], ["Ho", "2c", "1/3", "2/3", 0.25], ["Zn", "4f", "1/3", "2/3", 0.601], ["Zn", "6g", 0.5, 0, 0], ["Zn", "12j", 0.3678, 0.0386, 0.25], ["Zn", "12k", 0.1621, 0.3242, 0.0202]], "relaxed_in": "r²SCAN", "before_relaxation": {"source": "a calculated one from the Materials Project", "space_group": "P6_3/mmc", "cell": {"a": 9.065, "c": 8.65}, "sites": [["Ho", "2b", 0, 0, 0.25], ["Ho", "2c", "1/3", "2/3", 0.25], ["Zn", "4f", "1/3", "2/3", 0.5971], ["Zn", "6g", 0.5, 0, 0], ["Zn", "12j", 0.3602, 0.0308, 0.25], ["Zn", "12k", 0.1612, 0.3224, 0.0169]]}}, "values": {"formation_energy_eV_per_atom": -0.277, "energy_above_hull_meV_per_atom": 0, "band_gap_eV": 0.0, "states_at_fermi_level_per_eV_per_atom": 0.23, "unenhanced_sommerfeld_coefficient_mJ_per_K2_per_mol_of_atoms": 0.55, "density_g_per_cm3": 8.22, "volume_Å3_per_atom": 15.33, "magnetic_order_without_4f_moments": "none", "dimensions_of_bonding": 3, "is_polar": false, "nearest_neighbours_Å": {"Zn–Zn": 2.5, "Ho–Zn": 3.02}, "neighbours": {"Ho1": "18 Zn (6 at 3.09, 6 at 3.17 and 6 at 3.40 Å)", "Ho2": "20 Zn at 3.02 to 3.34 Å", "Zn1": "13 Zn at 2.57 to 2.92 Å and 1 Ho at 3.02 Å", "Zn2": "10 Zn (4 at 2.55, 4 at 2.59 and 2 at 2.69 Å) and 2 Ho at 3.34 Å [icosahedron]", "Zn3": "10 Zn at 2.55 to 2.92 Å and 2 Ho at 3.09 and 3.14 Å", "Zn4": "9 Zn at 2.50 to 2.82 Å and 3 Ho (1 at 3.17, 1 at 3.28 and 1 at 3.40 Å) [distorted icosahedron]"}, "lowest_mixture_of_other_formulas": [{"formula": "HoZn11", "space_group": "I4_1/amd", "share_of_atoms": 0.737, "formation_energy_eV_per_atom": -0.225, "structure_is_by_analogy": true}, {"formula": "HoZn5", "space_group": "P6/mmm", "share_of_atoms": 0.263, "formation_energy_eV_per_atom": -0.338, "structure_is_by_analogy": true}], "energy_above_that_mixture_meV_per_atom": -22}, "measured": ["Measured on Ho2Zn17 (R-3m): volume 16.00 Å³/atom (diffraction)."], "notes_on_the_results": {"notes": ["Another structure of this formula, a measured one (COD 1522905) in space group R-3m, lies 2 meV per atom below the crystal, which counts as a tie, and has nearly the same volume.", "The relaxed crystal is itself among the listed phases, one from the Materials Project, and the Materials Project or the COD lists a sample in its space group.", "No lower state came from starting with parallel spins."]}, "run_times": {"relaxation_and_ground_state": ["The learned potential PET-OMat, first guess at the structure, which DFT may not use (38 atoms): 12 s on 4 vCPUs (AMD EPYC).", "Our DFT code, r²SCAN single point, 2 runs (38 atoms): 43 s (3×3×3 k-mesh, spin-polarised) and 44 s (4×4×4 k-mesh, light settings) on 4 vCPUs (Intel Xeon).", "Our DFT code, r²SCAN single point, 3 runs (38 atoms): from 24 s (4×4×4 k-mesh, spin-polarised, light settings) to 33 s (6×6×6 k-mesh) on 16 vCPUs (Intel Xeon), summing to 84 s.", "Our DFT code, r²SCAN relaxation (38 atoms, 5×5×5 k-mesh, 5 steps): 36 s on 16 vCPUs (Intel Xeon).", "Our DFT code, r²SCAN single point with band energies (38 atoms, 5×5×5 k-mesh, bands at 58 k-points): 33 s on 16 vCPUs (Intel Xeon).", "Together these used 47 vCPU-minutes."]}}